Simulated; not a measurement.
{"formula": "Mg2TeSe", "space_group": "Cm", "property": "point defect", "of": {"defect": "N on Te's site", "site": ["Te", "2a", 0.6741, 0, 0.5307]}, "method": {"name": "r²SCAN+rVV10 supercell at one k-point, searched from several starting structures in PBEsol, corrected for its size, and set against HSE06's band edges", "program": "VASP 6.6.1, with our DFT code for the band edges and the permittivity, and pydefect 0.10.1 for the correction", "known_error": "Twenty-four acceptors' levels were 0.26 eV from measured ones on average, and mostly too deep, and localised holes were up to 0.8 eV too deep; formation energies were 0.5 eV off for Schottky and Frenkel pairs, nearly all in halides, and a like calculation of neutral oxygen vacancies was 0.8 eV off."}, "notes": ["Charges from +3 to −1 were calculated, in a supercell of 48 atoms whose images lie 11.5 Å apart. There, at one mean-value k-point, away from Γ, VASP relaxed 15 defect structures with PBEsol, and then, with r²SCAN+rVV10, the best at each charge that the defect held. A relaxation stops, often at its first step in the second functional, once it is predicted to gain under 4 meV more in the first or 8 meV in the second, and that gain is counted. One that runs out of steps may have up to 50 meV left. The size correction (after Kumagai and Oba) uses a static permittivity of 7.0 to 7.1 by axis. Of two sites it is on the one that is lowest at a charge of −1, by 0.00 eV in PBEsol. Its other charges were started only there, and on another site its levels may differ.", "N₂ is taken as no richer than at 1000 K and 1 bar, and all else is at 0 K.", "The remaining notes are on the crystal's structure and ground state.", "The gap in r²SCAN+rVV10 is typically 20 to 30% too narrow, by our tests.", "With spin–orbit coupling a gap in r²SCAN+rVV10 is usually too narrow, so it needn't be nearer the real one than the gap without."], "caution": "Some of these results are doubtful; see the notes after them.", "structure": {"cell": {"a": 14.476, "b": 4.377, "c": 7.567, "beta": 100.3}, "sites": [["Mg", "2a", 0, 0, 0], ["Mg", "2a", 0.2345, 0, 0.7426], ["Mg", "2a", 0.4795, 0, 0.4596], ["Mg", "2a", 0.7451, 0, 0.2121], ["Te", "2a", 0.4294, 0, 0.7971], ["Te", "2a", 0.6741, 0, 0.5307], ["Se", "2a", 0.1814, 0, 0.0488], ["Se", "2a", 0.9257, 0, 0.2862]], "relaxed_in": "r²SCAN+rVV10", "starting_structure": "a calculated one from the Alexandria database"}, "values": {"host_band_gap_eV": 3.01, "stable_charges": [0, -1], "further_charges_may_be_stable": true, "transition_levels": [{"charges": "0/-1", "above_valence_band_eV": 0.59, "below_conduction_band_eV": 2.42, "kind": "hole localised at the defect"}], "formation_energy_with_fermi_level_at_valence_band_top_eV": {"0": 2.43, "-1": 3.02}, "formation_energy_with_fermi_level_in_mid_gap_eV": 1.51, "growth_for_these_energies": {"favours_the_defect": "most", "chemical_potentials_from_elements_at_0_K_eV": {"N": -1.03, "Te": -1.14}, "in_equilibrium_with": ["the phases into which the crystal would decompose, in its place", "N₂ gas at 1000 K and 1 bar", "solid MgTe from the Materials Project", "solid Mg₃N₂ from the Materials Project"]}, "unpaired_electrons": {"0": 1, "-1": 0}, "capture_of_a_carrier": {"charge_before": 0, "captures": "electron", "zero_phonon_line_eV": 2.42, "relaxation_energy_eV": 0.52, "mean_phonon_energy_meV": 25, "huang_rhys_factor": 20.5, "classical_barrier_to_nonradiative_capture_eV": 1.76, "emission_peak_if_radiative_eV": 1.91, "emission_width_at_300_K_eV": 0.4}}, "ground_state": {"method": "r²SCAN+rVV10", "program": "our DFT code", "energy_above_hull_meV_per_atom": 26, "magnetic_order": "none"}, "notes_on_the_results": {"notes": ["Aligned by the mean electrostatic potential, HSE06's valence-band top lies 0.29 eV below r²SCAN+rVV10's, and its conduction-band bottom 0.01 eV above r²SCAN+rVV10's, whose gap is 2.72 eV with the supercell's settings. These values leave out spin–orbit coupling, which narrows the ground state's gap by 0.10 eV. Unless it is said below, a deep level stays put while those edges move, so its depth changes by that edge's shift.", "At the level (0/−1) the hole is localised on a pair of Te that were 4.24 Å apart. Its energy is taken from the orbital that it empties, in the distorted cell with that orbital filled, since r²SCAN would spread it out, and moves with the valence-band top from r²SCAN to HSE06. It isn't known whether the defect can turn positive, since no starting structure put a second hole into the first one's distortion.", "At a charge of −1, it has 4 Mg at 2.05 Å, where Te had 4 Mg at 2.77 Å, and 4 Mg atoms have moved 0.7 to 0.8 Å towards the defect's site. At a charge of 0 the defect has the localised hole. It is shared by two Te, which close from 4.24 to 3.84 Å and hold 36% of its orbital each.", "These energies put the crystal 26 meV per atom above its competing phases of other formulas, which is within the functional's error, so it is taken as level with them, which narrows the chemical potentials' range or fixes them.", "At a charge of 0 the defect can capture an electron from the conduction-band bottom, which frees 2.42 eV. The atoms then move, by 4.7 amu^½ Å in mass-weighted distance, and give 0.52 eV to phonons, so the emission peaks at 1.91 eV. Of that relaxation, 0.13 eV is the correction for the cell's size, mostly for the ions' polarisation beyond it. The motion and its forces are only those within the cell. By the forces that set off that motion, the phonons' mean energy is 25 meV, and so the Huang–Rhys factor is 20. That makes the band 0.27 eV wide at half its height in the cold, and 0.40 eV at 300 K. The two states' parabolas cross 1.8 eV up, which is the classical barrier to capture without light. Any error in HSE06's gap passes into these energies. Stiff modes rule the phonons' mean energy, so the Huang–Rhys factor is a lower bound. In our tests in GaN, this method's emission peaks were 0.15 to 0.9 eV too low.", "Only the nearest neighbours are listed, so longer bonds may be left out. HSE06 often makes so wide a gap too narrow, by a few tenths of an eV or, in the widest, by over 2 eV, so levels may lie further from one edge or both than is given, and one just inside the true gap may be missed. The edges' error also passes into the formation energies of charged states, and of those with a shallow or localised carrier.", "Another form of this crystal is 3 meV per atom lower, so this one may be unstable to a distortion that this supercell can't hold."]}, "run_times": {"this_property": ["Our DFT code, r²SCAN single point, 2 runs (8 atoms): 9 s (48 k-points) and 21 s (160 k-points) on 4 vCPUs (AMD EPYC).", "Our DFT code, r²SCAN single point with band energies, 3 runs (8 atoms, 48 k-points): from 12 s (bands at 16 k-points) to 26 s (bands at 97 k-points) on 4 vCPUs (AMD EPYC), summing to 50 s.", "Our DFT code, HSE06 single point with band energies (8 atoms, 48 k-points, bands at 1 k-point): 46 s on 16 vCPUs (AMD EPYC).", "Our DFT code, r²SCAN single point with band energies (8 atoms, 80 k-points, bands at 4 k-points): 24 s on 4 vCPUs (Intel Xeon).", "Our DFT code, r²SCAN DFPT Γ-point phonons, permittivity and Born charges with their ground state (8 atoms, 72 k-points, further k-points of its own for the field's response): 55 s on 16 vCPUs (Intel Xeon).", "pydefect, finite-size charge corrections, 23 runs: 2 s each on 4 vCPUs, summing to 46 s.", "Its runs, timed or not, include those on the perfect crystal, and any on an element, but not those behind its hull of competing phases."]}}